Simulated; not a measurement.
{"formula": "Mg4AuBi", "space_group": "P4/mmm", "property": "relaxed structure and formation energy", "method": {"name": "r²SCAN", "program": "dft", "known_error": "On alloys and other crystals with few anions or none in our tests, it missed measured formation enthalpies by 0.05 eV per atom and volumes by 1.5% on average. Its competing phases and elements may have used any of our builds. Put on one zero, their energies agreed within 0.13 meV per atom in nine of ten, but about one magnetic run in fifty ended in another state."}, "notes": ["A learned potential took the relaxation's first steps, and DFT finished it. No distortion of lower symmetry was looked for, except any that an order of spins or orbitals brings, so the crystal may be unstable against one.", "The values with spin–orbit coupling rest on a further run, with no atom moved. All the others leave it out.", "The hull is built from a list of measured and predicted phases of these elements, in the same method. Most of those were relaxed by a learned potential and then loosely by DFT, which in a few left the potential's cell as it was.", "In our tests the cohesive energies of 22 transition metals missed by 0.4 eV per atom on average, and a compound carries its elements' errors in proportion.", "Without spin–orbit coupling, which lowers free atoms of Tl, Pb, Bi and Po, the cohesive energy is too high.", "The states at the Fermi level are averaged over about 0.1 eV.", "The formation energy is relative to hcp Mg, fcc Au and rhombohedral Bi.", "Our list of phases has no other structure of this formula, so none was compared."], "values": {"formation_energy_eV_per_atom": -0.389, "energy_above_hull_meV_per_atom": 19, "cohesive_energy_eV_per_atom": 2.48, "band_gap_eV": 0.0, "states_at_fermi_level_per_eV_per_atom": 0.32, "unenhanced_sommerfeld_coefficient_mJ_per_K2_per_mol_of_atoms": 0.75, "density_g_per_cm3": 5.69, "volume_Å3_per_atom": 24.48, "magnetic_order": "none", "formation_energy_with_spin_orbit_eV_per_atom": -0.389, "band_gap_with_spin_orbit_eV": 0.0, "states_at_fermi_level_with_spin_orbit_per_eV_per_atom": 0.32, "dimensions_of_bonding": 3, "is_polar": false, "nearest_neighbours_Å": {"Mg–Au": 2.76, "Mg–Bi": 3.01}, "neighbours": {"Mg": "2 Au at 2.76 Å, 2 Bi at 3.01 Å and 5 Mg (1 at 3.10 and 4 at 3.24 Å)", "Au": "8 Mg at 2.76 Å [cube]", "Bi": "8 Mg at 3.01 Å [cube]"}, "lowest_mixture_of_other_formulas": [{"formula": "Mg3Bi2", "space_group": "Ia-3", "share_of_atoms": 0.417, "formation_energy_eV_per_atom": -0.324, "structure_is_from": "the Materials Project"}, {"formula": "Mg3Au", "space_group": "P-3c1", "share_of_atoms": 0.333, "formation_energy_eV_per_atom": -0.434, "structure_is_from": "the Materials Project"}, {"formula": "Mg2Au", "space_group": "Pnma", "share_of_atoms": 0.25, "formation_energy_eV_per_atom": -0.512}], "energy_above_that_mixture_meV_per_atom": 19}, "structure": {"cell": {"a": 4.575, "c": 7.017}, "sites": [["Mg", "4i", 0, 0.5, 0.2207], ["Au", "1a", 0, 0, 0], ["Bi", "1d", 0.5, 0.5, 0.5]], "relaxed_in": "r²SCAN", "before_relaxation": {"source": "a calculated one from the Alexandria database", "space_group": "P4/mmm", "cell": {"a": 4.609, "c": 7.138}, "sites": [["Mg", "4i", 0, 0.5, 0.2205], ["Au", "1a", 0, 0, 0], ["Bi", "1d", 0.5, 0.5, 0.5]]}}, "notes_on_the_results": {"notes": ["The relaxed crystal is itself among the listed phases, one from Alexandria.", "No moments survive from a start with parallel spins."]}, "run_times": {"relaxation_and_ground_state": ["The learned potential PET-MAD, first guess at the structure, which DFT may not use (6 atoms): 11 s on 4 vCPUs (AMD EPYC).", "r²SCAN single point, 4 runs (6 atoms): from 6 s (216 k-points, light settings) to 9 s (640 k-points) on 4 vCPUs (AMD EPYC), summing to 30 s.", "r²SCAN relaxation (6 atoms, 256 k-points, 4 steps): 9 s on 4 vCPUs (AMD EPYC).", "r²SCAN relaxation (6 atoms, 640 k-points, 4 steps): 8 s on 16 vCPUs (AMD EPYC).", "r²SCAN single point with band energies (6 atoms, 294 k-points, bands at 157 k-points): 11 s on 4 vCPUs (AMD EPYC).", "r²SCAN single point with density of states (6 atoms, 128 k-points, 1,024-point k-mesh for the density of states): 11 s on 4 vCPUs (AMD EPYC).", "r²SCAN+SOC single point with density of states (6 atoms, 128 k-points, 1,024-point k-mesh for the density of states): 11 s on 16 vCPUs (AMD EPYC).", "Together these used 9.9 vCPU-minutes."]}}